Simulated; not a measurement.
{"material": "amorphous SiO₂/largely crystalline HfO₂ with an oxide layer of La, at 10.9×10¹⁴ cations/cm²", "family": "thinner and thicker dipole layers between amorphous silica and largely crystalline hafnia", "design": {"dopant": "La", "codopant": null, "share": 50, "cations": 12}, "added_cations_1e14_per_cm2": {"La": 10.88}, "method": "Learned potentials made this structure. NEP89 quenched the two films, and PET-MAD relaxed them, and then, with every mass set to 25 u, melted the middle of the stack at 5000 K, held it at 3200 K for 4.5 ps, cooled it to 1400 K in 9 ps and then to 100 K, and relaxed it. r²SCAN at 500 eV (PAW, Γ point, dipole correction) then relaxed it for up to 12 steps, towards 0.12 eV/Å. Atoms tagged 0 stayed where the potentials put them, and those tagged 2 moved as one body. The undoped stacks' and crystalline oxides' values were calculated beforehand in the DFT code, with the same PAW files. A threshold shift is the vacuum step of a blank, which is the same stack with a layer of HfO₂, less this stack's. The blank's layer has as many cations as this one. What HSE06 adds to the blank is taken from a blank with eight. No cell was tested for whether bonds still join the silica to the hafnia.", "check_against_measurements": "At this dose the method failed its check. With La, Al and Y, mean shifts from the blank were 0.37 V off, where predicting no shift gives 0.29, though the three came out in the measured order. From the stack with no layer, which wasn't the check's zero, they were 0.20 V off. The measured values were interpolated or scaled from other doses, and the other elements and quantities are unchecked at this one. Measured with La alone, in other stacks: −55 mV for each 10¹⁴/cm² (Suarez-Segovia et al., IEEE Electron Device Letters), and −0.35 V from a cap of unknown dose (Sato et al., VLSI Symposium 2008).", "limits": "There is no silicon channel, gate metal or fixed charge, and the layer was put at the interface by hand. The potentials have no explicit long-range electrostatics. PET-MAD's energies favour large dipoles more than r²SCAN's do, so it probably exaggerates differences between layers. The slab's free faces can set its gap. The melt's height is fixed by an assumed volume for each oxide, which the added thickness mostly repeats.", "note": "This is one small glass. Its step scatters from glass to glass by 0.6 to 1.2 V, depending on the layer, so only the mean of many is a prediction. A state's shares are as the DFT code divides it among the atoms, and another division would give other shares.", "zero_of_the_shifts": "The blank only adds HfO₂ to HfO₂, which should shift nothing, yet its vacuum step lies 0.41 ± 0.05 V from that of the stack with no layer, for an unknown cause. So the zero of these shifts is unsure by about that much, and those from the blank were mostly more negative than the measured ones.", "threshold_shift_of_all_cells_V": {"mean": -0.911, "standard_error": 0.063, "cells": 128, "mean_from_the_stack_with_no_layer": -0.501}, "r2SCAN": {"vacuum_step_hafnia_less_silica_eV": -1.84, "slab_gap_eV": 3.64, "highest_filled_state_shares": {"O": 0.94, "Si": 0.01, "Hf": 0.0, "La": 0.04}, "lowest_empty_state_shares": {"O": 0.41, "Si": 0.0, "Hf": 0.59, "La": 0.0}, "threshold_shift_V": 0.011, "largest_force_left_eV_per_angstrom": 0.074, "dopants": {"La": {"effective_coordination_number": 5.72, "oxygen_bond_angstrom": 2.453, "share_of_its_oxygens_on_Si": 0.49, "share_of_its_oxygens_on_Hf": 0.43}}, "Si_O_Si_bridges": 40, "oxygens_on_one_Si": 16, "O_O_bonds": 0}, "structure_from_the_learned_potentials": {"cell_angstrom": [10.5, 10.5, 31.0], "elements": "O Si O O O O Si O O O Si O O O Si O O Si O Si O Si O O O Si O Si Si O Si Si O O O O Si O O O O O Si O O O O O Si Si Si Si O O O O O O O O Si O O Si Si Si O O Si O Si O O Hf O Hf Hf Hf Hf O Hf O Hf Hf O O Hf O Hf O Hf O Hf O O Hf O O O Hf O Hf O O O O O O O O O O Hf O O O O O O O O O O O Hf Hf Hf O Hf O O Hf O O O O Hf O Hf O Hf O O O La O O La La O O O O La La La O O O O O La O La O La O La La O La O O O", "tags": "010100001001101001000101011101000010001111011110110101011011111010010011112211221221121212112222111112212221122121222111122212211112121112222121111111111111111111111111111111", "positions_angstrom": [[2.121, 7.28, 5.181], [6.677, 8.306, 9.844], [10.264, 1.556, 7.916], [9.436, 8.607, 17.342], [2.691, 8.242, 7.67], [8.355, 8.876, 6.735], [4.831, 10.38, 6.064], [0.05, 10.174, 5.955], [7.018, 1.766, 13.74], [6.27, 8.581, 8.303], [0.687, 0.964, 6.692], [2.295, 8.23, 12.381], [1.376, 2.461, 9.87], [10.127, 7.461, 5.552], [4.613, 6.862, 15.42], [0.096, 8.623, 7.968], [5.405, 4.219, 6.33], [6.269, 5.34, 9.841], [1.073, 3.748, 7.52], [0.381, 2.865, 8.675], [3.674, 9.359, 5.486], [8.558, 3.747, 10.596], [3.021, 3.514, 5.657], [7.99, 9.18, 10.268], [0.8, 4.905, 5.197], [3.151, 2.176, 13.62], [4.387, 3.247, 13.138], [9.669, 9.442, 15.932], [0.868, 6.426, 5.764], [5.435, 5.172, 11.274], [1.425, 3.586, 5.945], [3.498, 0.993, 8.287], [4.831, 1.484, 5.59], [4.603, 10.494, 7.657], [5.463, 8.552, 10.856], [6.742, 6.724, 6.573], [9.913, 8.779, 6.505], [4.023, 2.496, 7.889], [3.355, 0.825, 9.874], [3.71, 3.332, 10.619], [9.658, 2.083, 13.893], [7.184, 4.02, 9.75], [6.857, 8.356, 6.817], [7.102, 6.714, 9.965], [9.386, 5.697, 13.913], [9.706, 3.652, 9.461], [0.292, 6.587, 11.976], [1.055, 6.288, 7.383], [4.182, 4.255, 11.847], [9.23, 6.298, 12.446], [1.317, 7.613, 8.273], [8.853, 9.17, 11.643], [0.813, 2.128, 5.542], [10.452, 9.098, 11.334], [2.126, 0.716, 7.434], [8.295, 10.291, 15.762], [10.313, 8.368, 14.91], [6.137, 9.443, 5.821], [8.446, 2.443, 11.537], [1.511, 7.473, 9.871], [1.074, 7.92, 11.382], [2.422, 1.71, 12.213], [3.025, 6.532, 15.075], [5.452, 5.758, 6.944], [8.452, 1.584, 12.969], [3.242, 7.932, 6.152], [4.287, 6.706, 6.337], [8.524, 10.47, 12.537], [4.372, 2.923, 6.346], [5.309, 5.519, 8.55], [2.694, 2.07, 10.679], [7.296, 6.265, 17.688], [5.747, 0.621, 19.51], [10.121, 5.813, 20.696], [2.567, 3.384, 23.798], [4.318, 4.799, 24.284], [5.627, 5.358, 18.415], [9.235, 2.793, 21.834], [4.317, 10.046, 24.298], [6.072, 5.911, 24.004], [5.758, 7.095, 21.814], [9.566, 3.381, 23.802], [0.817, 4.796, 24.284], [5.988, 0.256, 21.422], [6.415, 6.455, 20.081], [2.567, 0.659, 24.002], [9.539, 8.924, 21.678], [4.316, 8.672, 25.769], [8.024, 7.662, 19.064], [7.813, 3.423, 25.757], [2.673, 1.561, 21.733], [3.923, 10.183, 22.127], [9.568, 2.13, 25.386], [2.567, 8.632, 23.814], [4.314, 3.427, 25.755], [0.818, 10.044, 24.298], [9.19, 9.464, 19.808], [2.011, 3.15, 17.808], [4.777, 1.956, 21.804], [2.422, 8.651, 21.659], [8.552, 3.876, 16.204], [7.819, 4.796, 24.288], [0.817, 6.23, 25.815], [7.841, 9.95, 22.23], [4.318, 0.988, 25.814], [6.064, 3.386, 23.8], [6.065, 8.634, 23.814], [0.924, 4.999, 22.165], [7.844, 4.446, 22.166], [0.818, 0.986, 25.816], [0.82, 3.425, 25.755], [9.691, 6.504, 18.862], [2.568, 7.377, 25.393], [4.685, 4.898, 22.107], [7.823, 6.23, 25.818], [9.567, 0.653, 24.006], [6.07, 0.659, 24.004], [3.831, 5.756, 19.37], [5.804, 8.795, 20.91], [8.444, 7.729, 12.368], [0.877, 9.964, 22.176], [9.569, 5.909, 24.0], [9.566, 8.63, 23.813], [4.317, 6.232, 25.813], [6.07, 3.488, 21.498], [7.816, 10.044, 24.3], [6.068, 2.134, 25.385], [10.203, 1.629, 18.498], [2.789, 5.26, 21.098], [7.489, 1.886, 21.39], [1.307, 5.132, 19.636], [2.568, 2.135, 25.384], [3.759, 7.134, 21.78], [2.566, 5.911, 23.999], [5.89, 3.67, 19.544], [4.001, 10.475, 16.98], [1.0, 2.866, 19.488], [7.818, 0.985, 25.819], [9.569, 7.377, 25.393], [0.818, 8.672, 25.769], [6.069, 7.38, 25.395], [8.573, 7.212, 21.213], [7.813, 8.671, 25.771], [9.648, 3.82, 20.216], [6.572, 3.668, 15.228], [3.154, 5.405, 12.274], [3.747, 0.883, 14.345], [2.283, 9.25, 15.206], [9.18, 6.218, 16.24], [0.666, 5.066, 16.06], [0.602, 2.08, 21.619], [4.688, 6.861, 17.049], [6.882, 9.047, 18.154], [5.953, 0.07, 15.135], [0.851, 9.814, 18.58], [1.404, 5.27, 13.883], [2.831, 3.324, 20.747], [5.619, 5.954, 14.556], [6.298, 1.67, 16.712], [2.071, 3.041, 14.454], [4.724, 8.403, 14.78], [2.265, 5.883, 17.539], [2.078, 8.262, 17.201], [4.26, 2.103, 18.065], [8.732, 5.091, 11.493], [4.574, 8.9, 18.486], [4.964, 4.123, 16.976], [4.503, 7.404, 12.451], [7.841, 0.655, 18.204], [2.668, 8.935, 19.782], [0.038, 2.592, 15.981], [0.431, 0.017, 16.22], [2.269, 1.095, 19.836], [0.721, 7.54, 21.268]]}, "structure_after_r2SCAN": {"cell_angstrom": [10.5, 10.5, 31.0], "elements": "O Si O O O O Si O O O Si O O O Si O O Si O Si O Si O O O Si O Si Si O Si Si O O O O Si O O O O O Si O O O O O Si Si Si Si O O O O O O O O Si O O Si Si Si O O Si O Si O O Hf O Hf Hf Hf Hf O Hf O Hf Hf O O Hf O Hf O Hf O Hf O O Hf O O O Hf O Hf O O O O O O O O O O Hf O O O O O O O O O O O Hf Hf Hf O Hf O O Hf O O O O Hf O Hf O Hf O O O La O O La La O O O O La La La O O O O O La O La O La O La La O La O O O", "tags": "010100001001101001000101011101000010001111011110110101011011111010010011112211221221121212112222111112212221122121222111122212211112121112222121111111111111111111111111111111", "positions_angstrom": [[2.121, 7.28, 5.181], [6.7, 8.33, 9.834], [10.264, 1.556, 7.916], [9.413, 8.772, 17.252], [2.691, 8.242, 7.67], [8.355, 8.876, 6.735], [4.831, 10.38, 6.064], [0.05, 10.174, 5.955], [7.028, 1.855, 13.656], [6.27, 8.581, 8.303], [0.687, 0.964, 6.692], [2.235, 8.225, 12.392], [1.381, 2.467, 9.864], [10.127, 7.461, 5.552], [4.66, 6.974, 15.306], [0.096, 8.623, 7.968], [5.405, 4.219, 6.33], [6.299, 5.362, 9.817], [1.073, 3.748, 7.52], [0.381, 2.865, 8.675], [3.674, 9.359, 5.486], [8.553, 3.765, 10.548], [3.021, 3.514, 5.657], [8.007, 9.222, 10.218], [0.8, 4.905, 5.197], [3.182, 2.259, 13.58], [4.414, 3.318, 13.081], [9.675, 9.606, 15.85], [0.868, 6.426, 5.764], [5.464, 5.191, 11.244], [1.425, 3.586, 5.945], [3.498, 0.993, 8.287], [4.831, 1.484, 5.59], [4.603, 10.494, 7.657], [5.499, 8.601, 10.849], [6.742, 6.724, 6.573], [9.913, 8.779, 6.505], [4.023, 2.496, 7.889], [3.352, 0.814, 9.871], [3.748, 3.323, 10.558], [9.69, 2.128, 13.791], [7.195, 4.035, 9.683], [6.857, 8.356, 6.817], [7.125, 6.738, 9.936], [9.35, 5.753, 13.869], [9.725, 3.695, 9.44], [0.235, 6.603, 11.891], [1.055, 6.288, 7.383], [4.19, 4.283, 11.764], [9.184, 6.326, 12.396], [1.317, 7.613, 8.273], [8.845, 9.209, 11.607], [0.813, 2.128, 5.542], [10.441, 9.138, 11.292], [2.126, 0.716, 7.434], [8.358, 10.546, 15.704], [10.253, 8.524, 14.804], [6.137, 9.443, 5.821], [8.451, 2.441, 11.449], [1.527, 7.498, 9.867], [1.037, 7.944, 11.358], [2.44, 1.756, 12.196], [3.081, 6.618, 14.937], [5.452, 5.758, 6.944], [8.464, 1.626, 12.899], [3.242, 7.932, 6.152], [4.287, 6.706, 6.337], [8.495, 10.497, 12.513], [4.372, 2.923, 6.346], [5.309, 5.519, 8.55], [2.71, 2.08, 10.656], [7.303, 6.461, 17.569], [5.729, 0.827, 19.419], [10.126, 6.047, 20.563], [2.551, 3.618, 23.692], [4.301, 5.032, 24.178], [5.66, 5.52, 18.309], [9.217, 3.039, 21.726], [4.3, 10.279, 24.191], [6.055, 6.144, 23.897], [5.755, 7.3, 21.694], [9.55, 3.614, 23.696], [0.8, 5.029, 24.178], [5.963, 0.472, 21.318], [6.385, 6.713, 19.94], [2.55, 0.892, 23.895], [9.521, 9.151, 21.556], [4.3, 8.905, 25.663], [8.028, 7.886, 18.919], [7.797, 3.656, 25.65], [2.646, 1.769, 21.632], [3.904, 10.404, 22.036], [9.552, 2.363, 25.28], [2.55, 8.866, 23.708], [4.297, 3.66, 25.648], [0.802, 10.277, 24.191], [9.18, 9.703, 19.694], [2.007, 3.326, 17.724], [4.759, 2.175, 21.705], [2.411, 8.859, 21.558], [8.534, 3.971, 16.148], [7.803, 5.03, 24.181], [0.8, 6.464, 25.708], [7.83, 10.17, 22.129], [4.301, 1.221, 25.708], [6.048, 3.619, 23.694], [6.048, 8.867, 23.708], [0.908, 5.249, 22.06], [7.823, 4.685, 22.067], [0.801, 1.219, 25.709], [0.804, 3.658, 25.648], [9.672, 6.689, 18.745], [2.551, 7.61, 25.287], [4.687, 5.115, 21.999], [7.806, 6.463, 25.711], [9.55, 0.886, 23.9], [6.053, 0.892, 23.897], [3.871, 5.942, 19.269], [5.779, 9.014, 20.833], [8.414, 7.765, 12.313], [0.866, 10.189, 22.078], [9.552, 6.142, 23.893], [9.549, 8.863, 23.706], [4.301, 6.465, 25.707], [6.058, 3.692, 21.393], [7.799, 10.277, 24.193], [6.051, 2.367, 25.278], [10.194, 1.826, 18.375], [2.795, 5.468, 20.957], [7.484, 2.103, 21.293], [1.313, 5.344, 19.519], [2.552, 2.368, 25.277], [3.748, 7.347, 21.672], [2.55, 6.144, 23.892], [5.938, 3.861, 19.445], [3.839, 10.575, 16.963], [0.975, 3.054, 19.387], [7.801, 1.218, 25.713], [9.552, 7.61, 25.287], [0.801, 8.905, 25.663], [6.053, 7.613, 25.289], [8.563, 7.444, 21.081], [7.796, 8.904, 25.664], [9.638, 4.047, 20.108], [6.567, 3.782, 15.142], [3.127, 5.418, 12.137], [3.813, 0.984, 14.304], [2.295, 9.325, 15.145], [9.217, 6.349, 16.179], [0.673, 5.16, 15.944], [0.571, 2.315, 21.536], [4.73, 7.007, 16.928], [6.876, 9.269, 18.021], [6.004, 0.162, 15.018], [0.875, 9.946, 18.468], [1.409, 5.356, 13.781], [2.809, 3.535, 20.665], [5.669, 6.057, 14.455], [6.222, 1.793, 16.589], [2.108, 3.136, 14.405], [4.766, 8.509, 14.664], [2.365, 5.888, 17.368], [2.033, 8.291, 17.116], [4.223, 2.219, 17.949], [8.674, 5.101, 11.471], [4.577, 9.005, 18.397], [4.907, 4.297, 16.9], [4.457, 7.437, 12.368], [7.837, 0.891, 18.113], [2.702, 9.203, 19.708], [0.02, 2.691, 15.891], [0.478, 0.132, 16.143], [2.222, 1.314, 19.748], [0.704, 7.796, 21.101]]}, "run_times": ["melt and quench of 2 cells with the learned potential PET-MAD, 64 runs (174 atoms): 2,395 to 6,739 s each on 4 vCPUs (AMD EPYC, Intel Xeon).", "r²SCAN relaxation, 128 runs (174 atoms): 139 to 1,175 s each on 16 vCPUs (AMD EPYC, Intel Xeon).", "HSE06 single point, 4 runs (174 atoms): 492 to 1,382 s each on 16 vCPUs (AMD EPYC, Intel Xeon)."]}